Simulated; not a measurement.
{"formula": "SrCa4Se5", "space_group": "C2/m", "property": "surface energy and band edges", "of": {"face": "(0 1 0)", "termination": "SrCa4Se5, with SrCa4Se5 at 2.11 Å beneath it as cut"}, "method": {"name": "r²SCAN+rVV10 on a slab, with HSE06 for the band edges that are marked so", "program": "dft", "known_error": "In our tests on ten faces, ionisation energies were on average 0.4 eV off in HSE06 and 0.8 in r²SCAN, and up to 1.1 and 1.7 too low (MgO), and seven faces' affinities 0.3 and 0.4 eV off on average, and up to 0.9 and 1.2; the surface energy is untested."}, "notes": ["The band edges are the crystal's own, and leave out the face's states in the gap.", "The cut breaks 12.7 Ca–Se (2.94 to 2.99 Å) and 3.2 Sr–Se (3.06 Å) bonds per nm², for the two new faces together.", "The slab is bare and stoichiometric. A learned potential (PET-OMat) chose its cut and starting positions, from which r²SCAN+rVV10 relaxed it, with its middle held. A reconstruction may have been missed.", "The remaining notes are on the crystal's structure and ground state.", "The gap in r²SCAN+rVV10 is typically 20 to 30% too narrow, by our tests."], "values": {"surface_energy_J_per_m2": 0.99, "ionisation_energy_eV": 5.02, "electron_affinity_eV": 2.54, "ionisation_energy_hse06_eV": 5.27, "electron_affinity_hse06_eV": 2.3, "gap_at_face_eV": 1.95, "filled_surface_states_above_valence_top_eV": 0.52, "tensile_surface_stress_averaged_over_directions_N_per_m": 0.6, "outer_atoms_move_out_from_slab_middle_A": {"Ca": -0.25, "Se": 0.01, "Sr": 0.0}}, "structure": {"cell": {"a": 14.016, "b": 4.225, "c": 10.356, "beta": 119.49}, "sites": [["Sr", "2a", 0, 0, 0], ["Ca", "4i", 0.2005, 0, 0.7968], ["Ca", "4i", 0.4012, 0, 0.5994], ["Se", "2c", 0, 0, 0.5], ["Se", "4i", 0.203, 0, 0.3069], ["Se", "4i", 0.3953, 0, 0.1047]], "relaxed_in": "r²SCAN+rVV10", "starting_structure": "a calculated one from the Alexandria database", "slab": {"atoms": 80, "thickness_A": 16.9, "surface_cell": {"a": 10.36, "b": 12.68, "gamma": 74.2}}}, "ground_state": {"method": "r²SCAN+rVV10", "program": "dft", "energy_above_hull_meV_per_atom": 9, "magnetic_order": "none"}, "run_times": {"this_property": ["The learned potential PET-OMat, first guess at the structure, which DFT may not use (10 atoms): 7 s on 4 vCPUs (AMD EPYC).", "The learned potential PET-OMat, screening and relaxations of candidate slabs, 3 runs (at most 128 atoms): from 25 s (1 face) to 3.4 min (18 faces) on 16 vCPUs (AMD EPYC), summing to 4.5 min.", "r²SCAN+rVV10 relaxation in a fixed cell, 6 runs (4 k-points, cell with vacuum): from 28 s (40 atoms, 4 steps) to 57 s (60 atoms, 4 steps) on 16 vCPUs, summing to 4.3 min.", "r²SCAN+rVV10 single point, 9 runs (cell with vacuum): from 22 s (40 atoms, 4 k-points) to 77 s (80 atoms, 4 k-points) on 16 vCPUs (Intel Xeon), summing to 6.0 min.", "r²SCAN+rVV10 single point, 3 runs (10 atoms): from 16 s (48 k-points) to 39 s (81 k-points) on 4 vCPUs (Intel Xeon), summing to 93 s.", "r²SCAN+rVV10 single point with band energies, 3 runs (cell with vacuum): from 91 s (60 atoms, 9 k-points, bands at 14 k-points) to 3.8 min (80 atoms, 4 k-points, bands at 14 k-points) on 16 vCPUs (Intel Xeon), summing to 8.3 min.", "r²SCAN+rVV10 single point with band energies, 2 runs (10 atoms, bands at 1 k-point): 11 s (30 k-points) and 18 s (36 k-points) on 4 vCPUs (Intel Xeon).", "HSE06 single point with band energies (10 atoms, 36 k-points, bands at 3 k-points): 57 s on 16 vCPUs (Intel Xeon).", "HSE06 single point, 3 runs (cell with vacuum): from 2.1 min (40 atoms, 4 k-points) to 3.1 min (50 atoms, 2 k-points) on 16 vCPUs (Intel Xeon), summing to 7.5 min.", "Together these used 8.6 vCPU-hours.", "These runs were for 3 cuts of its faces together."]}}